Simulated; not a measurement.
{"series": "the step X–H + H on an anion → bare X + H₂, in a cell of charge +1 (X is the site's own atom), at the dangling bonds in a stack of Si₃N₄ on the polar faces of GaN", "what_changes": "the site", "about": "These values are gathered from the members' own records, and the series may have further members that aren't given here. A pair of members is compared in the methods that have both. The methods disagree on it if two put it in opposite orders, each by more than any stated margin, and it's otherwise too close to tell if one is within that margin. Signs are counted likewise. A percentage is null where the mean size is within the margin. Agreement between methods doesn't show that they're right.", "quantities": [{"quantity": "the barrier from the start, in eV", "methods_and_checks": ["Plane-wave PAW DFT, with waves that fade out about a cutoff of 510 eV and end at 561, the one k-point (¼, ¼, ¼) and 0.01 eV of Gaussian smearing. A learned potential proposed each route, and r²SCAN and HSE06 each relaxed its ends and its elastic band, unless a member's note says otherwise. The other hybrids are single points on HSE06's path, and the other functionals on r²SCAN's. Each member has its own lowest route, so the partner atoms can differ, as well as what the series changes. A route has a start and an end. Each is this route's own local minimum, with the reactants or the products side by side, and their lowest form can lie well under it. A site alone was relaxed once from the clean stack's structure, with no search for lower forms. Against 10 measured activation energies of H₂'s reaction with dangling bonds and of the H's loss, with zero-point terms, HSE06 was 0.35 eV off on average (16% of their size). That missed our marks, but beat predicting no change between like cases. The others' mean misses were: HISS 0.36 eV (17%), r²SCAN 0.39 eV (18%). At the Si and Ge of a channel, its barriers counted from H₂ in the gas were on average 0.33 eV too low (21%), and its energies to free an H atom 0.48 eV too high (18%). Some of the measured barriers count from H₂ dissolved in the oxide, which could move that first error by 0.1 eV (6%) either way. Those are all in Si, SiGe, SiC or SiO₂, and no other material's, passivant's or step's energy was checked. For Si₃N₄ on the polar faces of GaN, the HSE06 barrier for holes from amorphous Si₃N₄ into GaN, at its (0001) face, is 0.10 eV (23%) over the median of 4 laboratories' measurements, which span 1.6 eV. For Si₃N₄ on the polar faces of GaN, the HSE06 barrier for holes from GaN into amorphous Si₃N₄, at its (000-1) face, is 0.51 eV (11% of the latter layer's calculated gap) under the median of 2 laboratories' measurements. At the nitride's K centre (a dangling bond on Si with three N behind it), HSE06 had the neutral's spin on that Si, as measured, at 6 of 6 sites, and the measured negative U at 2 of 6 sites (with no value at 1). The mean of its two levels was 1.22 eV too low (27% of the gap). This is no independent check. "], "members": [{"member": "a dangling bond on Ga, backed by three N, at H159, 0.6 Å into the GaN from interface 1, the Ga face, (0001), of GaN under Si₃N₄", "HSE06": 0.36, "HISS": 0.46, "r²SCAN": 0.27}, {"member": "a dangling bond on Ga, backed by three N, at H160, 0.6 Å into the GaN from interface 1, the Ga face, (0001), of GaN under Si₃N₄", "HSE06": 1.37, "HISS": 1.46, "r²SCAN": 1.32}, {"member": "a dangling bond on N, backed by three Ga, at H161, 1.0 Å into the GaN from interface 2, the N face, (000-1), of GaN under Si₃N₄", "note": "In HSE06 and r²SCAN the step between the relaxed ends differs from its name, as Si204–N237 also breaks and N14–Si204 also forms. In HSE06 and r²SCAN the end reacted as it relaxed, so it was relaxed again with N14–H293 and N7–H294 held apart, at about a learned potential's distance. It is no minimum, and energies that count from it depend on that distance. In HSE06 the end's H₂ is stretched, so it is bound to the site and not free. In HSE06 and r²SCAN the program warned that the band's barrier is doubtful. In HSE06 and r²SCAN no point of the path is higher than its end, which stands for the top. In HSE06 and r²SCAN the path from the end has to climb at least 1.46 eV out of a well past the top, which is more than its barrier. So no rate is given that way. In HSE06 and r²SCAN the path passes a well of at least 1.46 eV, so it is more than one step, and only one of its tops was climbed. In HSE06 the path dips at least 0.43 eV under its start on that side of the top, so the barrier from that dip is higher. In r²SCAN the path dips at least 0.45 eV under its start on that side of the top, so the barrier from that dip is higher.", "HSE06": 4.67, "HISS": 5.05, "r²SCAN": 4.08}, {"member": "a dangling bond on N, backed by three Ga, at H162, 0.8 Å into the GaN from interface 2, the N face, (000-1), of GaN under Si₃N₄", "note": "In HSE06 the end reacted as it relaxed, so it was relaxed again with N15–H293 and N1–H294 held apart, at about a learned potential's distance. It is no minimum, and energies that count from it depend on that distance. In HSE06 the program warned that the band's barrier is doubtful. In HSE06 no point of the path is higher than its end, which stands for the top. An H lies between its bonds at only one of HSE06's and r²SCAN's tops. So r²SCAN's zero-point terms may not suit the hybrids' barriers, and neither the hybrids' rates nor an isotope ratio is given.", "HSE06": 5.76, "HISS": 5.84}, {"member": "a dangling bond on N, backed by three Ga, at H164, 0.8 Å into the GaN from interface 2, the N face, (000-1), of GaN under Si₃N₄", "note": "In HSE06 the end lies under 0.03 eV below the top, and so is hardly a minimum. In HSE06 the path from the end has to climb at least 0.95 eV out of a well past the top, which is more than its barrier. So no rate is given that way. In HSE06 the path passes a well of at least 0.95 eV, so it is more than one step, and only one of its tops was climbed. In r²SCAN the path from the end has to climb at least 1.75 eV out of a well past the top, which is more than its barrier. So no rate is given that way. In r²SCAN the path passes a well of at least 1.75 eV, so it is more than one step, and only one of its tops was climbed.", "HSE06": 5.99, "HISS": 6.08}, {"member": "a dangling bond on N, backed by two Si and one Ga, at H154, 1.3 Å into the amorphous Si₃N₄ from interface 1, the Ga face, (0001), of GaN under Si₃N₄", "note": "In HSE06 the step between the relaxed ends differs from its name, as H160–Si201 also forms. In HSE06 the end lies under 0.03 eV below the top, and so is hardly a minimum. In HSE06 the path from the end has to climb at least 0.48 eV out of a well past the top, which is more than its barrier. So no rate is given that way. In HSE06 the path passes a well of at least 0.48 eV, so it is more than one step, and only one of its tops was climbed. In r²SCAN the path from the end has to climb at least 1.03 eV out of a well past the top, which is more than its barrier. So no rate is given that way. In r²SCAN the path passes a well of at least 1.03 eV, so it is more than one step, and only one of its tops was climbed. The two paths differ in whether H160–Si201 changes, so some of the functionals' spread may come from that.", "HSE06": 5.26, "HISS": 5.92, "r²SCAN": 4.36}, {"member": "a dangling bond on N, backed by two Si and one Ga, at H158, 1.4 Å into the amorphous Si₃N₄ from interface 1, the Ga face, (0001), of GaN under Si₃N₄", "HSE06": 5.15, "HISS": 5.47}, {"member": "a dangling bond on N, backed by two Si, at H176, 2.4 Å into the amorphous Si₃N₄ from interface 2, the N face, (000-1), of GaN under Si₃N₄", "note": "The two functionals' paths differ, so only the values on HSE06's, whose climbed top is the lower, are given here. In HSE06 N175 doesn't end bare, but bonded to N260 too. HSE06's band came to another top than r²SCAN's, with an atom over 0.7 Å away. So their barriers differ by the route as well as by the functional, and the top's vibrations aren't those of HSE06's.", "HSE06": 3.16, "HISS": 3.42}, {"member": "a dangling bond on Si, backed by three N, at H166, 5.1 Å into the amorphous Si₃N₄ from interface 2, the N face, (000-1), of GaN under Si₃N₄", "note": "In HSE06 and r²SCAN the end's H₂ is stretched, so it is bound to the site and not free.", "HSE06": 2.1, "HISS": 2.26, "r²SCAN": 1.98}, {"member": "a dangling bond on Si, backed by three N, at H168, 1.0 Å into the amorphous Si₃N₄ from interface 2, the N face, (000-1), of GaN under Si₃N₄", "note": "In HSE06 and r²SCAN the step between the relaxed ends differs from its name, as N179–Si189 also breaks and N7–Si167 also forms.", "HSE06": 1.91, "HISS": 2.02, "r²SCAN": 1.87}], "agreement": {"margin": 0.05, "all methods": {"on_each_member's_sign": {"agree": 10, "disagree": 0}, "on_each_pair's_order": {"agree": 44, "disagree": 1}}, "HISS against HSE06": {"on_each_member's_sign": {"agree": 10, "disagree": 0}, "on_each_pair's_order": {"agree": 44, "disagree": 1}, "mean_difference": 0.225, "mean_absolute_difference_as_percent_of_the_mean_size": 6.3, "mean_absolute_difference_in_changes_between_members_as_percent_of_their_mean_size": 8.2}, "r²SCAN against HSE06": {"on_each_member's_sign": {"agree": 6, "disagree": 0}, "on_each_pair's_order": {"agree": 15, "disagree": 0}, "mean_difference": -0.298, "mean_absolute_difference_as_percent_of_the_mean_size": 11.4, "mean_absolute_difference_in_changes_between_members_as_percent_of_their_mean_size": 17.2}}}, {"quantity": "the reverse barrier, in eV"}, {"quantity": "the reaction energy, in eV", "methods_and_checks": ["Plane-wave PAW DFT, with waves that fade out about a cutoff of 510 eV and end at 561, the one k-point (¼, ¼, ¼) and 0.01 eV of Gaussian smearing. A learned potential proposed each route, and r²SCAN and HSE06 each relaxed its ends and its elastic band, unless a member's note says otherwise. The other hybrids are single points on HSE06's path, and the other functionals on r²SCAN's. Each member has its own lowest route, so the partner atoms can differ, as well as what the series changes. A route has a start and an end. Each is this route's own local minimum, with the reactants or the products side by side, and their lowest form can lie well under it. A site alone was relaxed once from the clean stack's structure, with no search for lower forms. Against 10 measured activation energies of H₂'s reaction with dangling bonds and of the H's loss, with zero-point terms, HSE06 was 0.35 eV off on average (16% of their size). That missed our marks, but beat predicting no change between like cases. The others' mean misses were: HISS 0.36 eV (17%), r²SCAN 0.39 eV (18%). At the Si and Ge of a channel, its barriers counted from H₂ in the gas were on average 0.33 eV too low (21%), and its energies to free an H atom 0.48 eV too high (18%). Some of the measured barriers count from H₂ dissolved in the oxide, which could move that first error by 0.1 eV (6%) either way. Those are all in Si, SiGe, SiC or SiO₂, and no other material's, passivant's or step's energy was checked. For Si₃N₄ on the polar faces of GaN, the HSE06 barrier for holes from amorphous Si₃N₄ into GaN, at its (0001) face, is 0.10 eV (23%) over the median of 4 laboratories' measurements, which span 1.6 eV. For Si₃N₄ on the polar faces of GaN, the HSE06 barrier for holes from GaN into amorphous Si₃N₄, at its (000-1) face, is 0.51 eV (11% of the latter layer's calculated gap) under the median of 2 laboratories' measurements. At the nitride's K centre (a dangling bond on Si with three N behind it), HSE06 had the neutral's spin on that Si, as measured, at 6 of 6 sites, and the measured negative U at 2 of 6 sites (with no value at 1). The mean of its two levels was 1.22 eV too low (27% of the gap). This is no independent check. "], "members": [{"member": "a dangling bond on Ga, backed by three N, at H159, 0.6 Å into the GaN from interface 1, the Ga face, (0001), of GaN under Si₃N₄", "HSE06": -0.6, "HISS": -0.65, "r²SCAN": -0.64}, {"member": "a dangling bond on Ga, backed by three N, at H160, 0.6 Å into the GaN from interface 1, the Ga face, (0001), of GaN under Si₃N₄", "HSE06": 1.0, "HISS": 1.01, "r²SCAN": 0.98}, {"member": "a dangling bond on N, backed by three Ga, at H161, 1.0 Å into the GaN from interface 2, the N face, (000-1), of GaN under Si₃N₄", "note": "In HSE06 and r²SCAN the step between the relaxed ends differs from its name, as Si204–N237 also breaks and N14–Si204 also forms. In HSE06 and r²SCAN the end reacted as it relaxed, so it was relaxed again with N14–H293 and N7–H294 held apart, at about a learned potential's distance. It is no minimum, and energies that count from it depend on that distance. In HSE06 the end's H₂ is stretched, so it is bound to the site and not free. In HSE06 and r²SCAN the program warned that the band's barrier is doubtful. In HSE06 and r²SCAN no point of the path is higher than its end, which stands for the top. In HSE06 and r²SCAN the path from the end has to climb at least 1.46 eV out of a well past the top, which is more than its barrier. So no rate is given that way. In HSE06 and r²SCAN the path passes a well of at least 1.46 eV, so it is more than one step, and only one of its tops was climbed. In HSE06 the path dips at least 0.43 eV under its start on that side of the top, so the barrier from that dip is higher. In r²SCAN the path dips at least 0.45 eV under its start on that side of the top, so the barrier from that dip is higher.", "HSE06": 4.67, "HISS": 5.05, "r²SCAN": 4.08}, {"member": "a dangling bond on N, backed by three Ga, at H162, 0.8 Å into the GaN from interface 2, the N face, (000-1), of GaN under Si₃N₄", "note": "In HSE06 the end reacted as it relaxed, so it was relaxed again with N15–H293 and N1–H294 held apart, at about a learned potential's distance. It is no minimum, and energies that count from it depend on that distance. In HSE06 the program warned that the band's barrier is doubtful. In HSE06 no point of the path is higher than its end, which stands for the top. An H lies between its bonds at only one of HSE06's and r²SCAN's tops. So r²SCAN's zero-point terms may not suit the hybrids' barriers, and neither the hybrids' rates nor an isotope ratio is given.", "HSE06": 5.76, "HISS": 5.84}, {"member": "a dangling bond on N, backed by three Ga, at H164, 0.8 Å into the GaN from interface 2, the N face, (000-1), of GaN under Si₃N₄", "note": "In HSE06 the end lies under 0.03 eV below the top, and so is hardly a minimum. In HSE06 the path from the end has to climb at least 0.95 eV out of a well past the top, which is more than its barrier. So no rate is given that way. In HSE06 the path passes a well of at least 0.95 eV, so it is more than one step, and only one of its tops was climbed. In r²SCAN the path from the end has to climb at least 1.75 eV out of a well past the top, which is more than its barrier. So no rate is given that way. In r²SCAN the path passes a well of at least 1.75 eV, so it is more than one step, and only one of its tops was climbed.", "HSE06": 5.99, "HISS": 6.08}, {"member": "a dangling bond on N, backed by two Si and one Ga, at H154, 1.3 Å into the amorphous Si₃N₄ from interface 1, the Ga face, (0001), of GaN under Si₃N₄", "note": "In HSE06 the step between the relaxed ends differs from its name, as H160–Si201 also forms. In HSE06 the end lies under 0.03 eV below the top, and so is hardly a minimum. In HSE06 the path from the end has to climb at least 0.48 eV out of a well past the top, which is more than its barrier. So no rate is given that way. In HSE06 the path passes a well of at least 0.48 eV, so it is more than one step, and only one of its tops was climbed. In r²SCAN the path from the end has to climb at least 1.03 eV out of a well past the top, which is more than its barrier. So no rate is given that way. In r²SCAN the path passes a well of at least 1.03 eV, so it is more than one step, and only one of its tops was climbed. The two paths differ in whether H160–Si201 changes, so some of the functionals' spread may come from that.", "HSE06": 5.26, "HISS": 5.92, "r²SCAN": 4.36}, {"member": "a dangling bond on N, backed by two Si and one Ga, at H158, 1.4 Å into the amorphous Si₃N₄ from interface 1, the Ga face, (0001), of GaN under Si₃N₄", "HSE06": 4.92}, {"member": "a dangling bond on N, backed by two Si, at H176, 2.4 Å into the amorphous Si₃N₄ from interface 2, the N face, (000-1), of GaN under Si₃N₄", "note": "In HSE06 N175 doesn't end bare, but bonded to N260 too. HSE06's band came to another top than r²SCAN's, with an atom over 0.7 Å away. So their barriers differ by the route as well as by the functional, and the top's vibrations aren't those of HSE06's.", "HSE06": 2.11, "HISS": 2.16, "r²SCAN": 2.07}, {"member": "a dangling bond on Si, backed by three N, at H166, 5.1 Å into the amorphous Si₃N₄ from interface 2, the N face, (000-1), of GaN under Si₃N₄", "note": "In HSE06 and r²SCAN the end's H₂ is stretched, so it is bound to the site and not free.", "HSE06": 2.02, "HISS": 2.11, "r²SCAN": 1.95}, {"member": "a dangling bond on Si, backed by three N, at H168, 1.0 Å into the amorphous Si₃N₄ from interface 2, the N face, (000-1), of GaN under Si₃N₄", "note": "In HSE06 and r²SCAN the step between the relaxed ends differs from its name, as N179–Si189 also breaks and N7–Si167 also forms.", "HSE06": 1.53, "HISS": 1.7, "r²SCAN": 1.5}], "agreement": {"margin": 0.05, "all methods": {"on_each_member's_sign": {"agree": 9, "disagree": 0}, "on_each_pair's_order": {"agree": 34, "disagree": 1, "too_close_to_tell": 1}}, "HISS against HSE06": {"on_each_member's_sign": {"agree": 9, "disagree": 0}, "on_each_pair's_order": {"agree": 34, "disagree": 1, "too_close_to_tell": 1}, "mean_difference": 0.164, "mean_absolute_difference_as_percent_of_the_mean_size": 5.5, "mean_absolute_difference_in_changes_between_members_as_percent_of_their_mean_size": 8.3}, "r²SCAN against HSE06": {"on_each_member's_sign": {"agree": 7, "disagree": 0}, "on_each_pair's_order": {"agree": 21, "disagree": 0}, "mean_difference": -0.241, "mean_absolute_difference_as_percent_of_the_mean_size": 9.8, "mean_absolute_difference_in_changes_between_members_as_percent_of_their_mean_size": 14.9}}}]}